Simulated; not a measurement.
{"material": "amorphous AlSmO₃ on InGaAs₂", "family": "amorphous insulators on silicon, germanium and other cubic channels", "design": {"channel": "InGaAs2", "host": "Sm", "guest": "Al", "share": 0.5, "nitrogen": 0}, "what": "one cell of amorphous AlSmO₃", "formula": "Al21Sm21O63", "method": "Quenched from the melt with the learned potential PET-MAD, which also gave the vibrations, and relaxed with its cell in r²SCAN (our DFT code). The gap with vibrations is from one snapshot, so its difference from the gap at rest is noisy. A gap is at Γ. It passes over one filled level for every 20 anions, and up to as many empty ones that are spread over fewer than ten atoms. The optical permittivity is from r²SCAN in VASP.", "check_against_measurements": {"summary": "This method failed its check, against internal photoemission from one group on 12 channels and photoemission from seven groups on silicon. Between channels, a change in the insulator's conduction edge over the channel's valence edge was 0.68 eV off (root mean square), where 0.5 was allowed and predicting no change gives 0.70. A change of insulator was 0.69 eV off for electrons, against 0.64, and 0.87 for holes, against 0.92. Without silica, both were about twice as far off as predicting no change. Against internal photoemission, the conduction edges of insulators other than silica lay 0.5 eV too low on silicon, on average, and 0.5 eV too high on germanium. Barriers for holes were 0.7 eV too high on average, and Al₂O₃'s and HfO₂'s on silicon 0.9 to 2.3 eV too high. Nine of the alloy channels weren't compared, SiGe among them. The channel's gap, which the barrier for electrons subtracts, is unchecked, as are the density, the permittivity and the bonds.", "properties": {}}, "known_limit": "Where our DFT code holds a lanthanide's 4f shell in the core, it uses pslibrary's PAW files with an added f projector. That projector was set by agreement with VASP, so a repeat in VASP isn't wholly independent.", "caveats": ["The learned potential treated Sm as Y. DFT has Sm with its 4f shell in the core, so the edges leave out any 4f levels.", "By our own rule, a cell is partly crystallised if its cations' strongest Bragg peak is over half a perfect crystal's. Glassy ones have 0.15 to 0.4 of it, and some lie between.", "The hybrid's gaps of these glasses can miss those of real films by about 2 eV either way. Silica's is 9.9 eV against a measured 8.9 (Afanas'ev and Stesmans, 2000)."], "quench_ps": 14.1, "partly_crystallised": false, "density_g_cm3": 5.502, "optical_permittivity_zz": 3.366, "gap_ev": {"r2scan": 4.415, "hse06": 5.423, "dielectric_dependent_pbe0": 6.601, "dielectric_dependent_pbe0_with_vibrations": 6.3}, "cations": {"Al": {"anions_around": 4.286, "median_bond_angstrom": 1.781}, "Sm": {"anions_around": 6.81, "median_bond_angstrom": 2.402}}, "largest_force_left_ev_angstrom": 0.012, "structure_from_learned_potential": {"lattice_angstrom": [[11.099, 0.0, 0.0], [0.0, 11.099, 0.0], [0.0, 0.0, 11.099]], "sites_fractional": [["O", 0.8246, 0.9229, 0.6468], ["O", 0.6549, 0.6507, 0.6215], ["O", 0.1221, 0.279, 0.573], ["O", 0.1742, 0.3844, 0.0168], ["O", 0.6964, 0.0199, 0.2341], ["O", 0.5073, 0.5924, 0.9272], ["Sm", 0.6397, 0.6029, 0.0622], ["Sm", 0.4215, 0.1323, 0.4723], ["Sm", 0.4029, 0.1897, 0.7509], ["O", 0.2514, 0.5255, 0.2716], ["Al", 0.7207, 0.493, 0.5984], ["O", 0.9417, 0.1475, 0.6657], ["O", 0.6218, 0.8299, 0.0605], ["Sm", 0.9569, 0.2071, 0.4456], ["Sm", 0.2756, 0.1033, 0.1955], ["O", 0.2653, 0.627, 0.9736], ["Al", 0.7593, 0.9549, 0.3694], ["Sm", 0.2172, 0.3704, 0.3837], ["O", 0.7011, 0.1898, 0.0621], ["O", 0.3901, 0.882, 0.0644], ["Al", 0.6448, 0.3573, 0.8319], ["Al", 0.2739, 0.7762, 0.0338], ["Al", 0.1809, 0.0047, 0.8937], ["O", 0.0194, 0.409, 0.3947], ["O", 0.1235, 0.0765, 0.0231], ["O", 0.2132, 0.7431, 0.1756], ["Al", 0.5566, 0.1756, 0.0019], ["O", 0.3671, 0.4707, 0.74], ["O", 0.5753, 0.033, 0.9388], ["O", 0.5137, 0.2843, 0.8903], ["Al", 0.8848, 0.195, 0.8069], ["O", 0.1037, 0.4692, 0.7658], ["O", 0.979, 0.6389, 0.2655], ["O", 0.5071, 0.0349, 0.6498], ["Sm", 0.7587, 0.9894, 0.0292], ["O", 0.7083, 0.4387, 0.9482], ["Al", 0.9406, 0.9658, 0.75], ["O", 0.2807, 0.0834, 0.6065], ["O", 0.6421, 0.8506, 0.3988], ["Al", 0.2998, 0.6755, 0.2899], ["O", 0.295, 0.7281, 0.6829], ["O", 0.7894, 0.0883, 0.4483], ["O", 0.7264, 0.6295, 0.2555], ["Sm", 0.8658, 0.4626, 0.2917], ["Al", 0.8521, 0.7039, 0.3287], ["Al", 0.7495, 0.1755, 0.2128], ["Al", 0.5103, 0.8896, 0.9584], ["O", 0.9533, 0.8123, 0.8102], ["O", 0.0209, 0.6357, 0.9588], ["O", 0.4549, 0.708, 0.2843], ["Sm", 0.5204, 0.889, 0.2357], ["O", 0.0693, 0.0393, 0.4899], ["Al", 0.4693, 0.4405, 0.5932], ["Sm", 0.0872, 0.8724, 0.3917], ["O", 0.1894, 0.8478, 0.918], ["O", 0.3889, 0.0069, 0.3235], ["O", 0.381, 0.2674, 0.3242], ["O", 0.4461, 0.1907, 0.1121], ["O", 0.8656, 0.0479, 0.8661], ["O", 0.8438, 0.5173, 0.7039], ["O", 0.4867, 0.827, 0.8176], ["O", 0.0357, 0.6832, 0.617], ["Sm", 0.7042, 0.0841, 0.633], ["Al", 0.2359, 0.3878, 0.6654], ["O", 0.2298, 0.2731, 0.7886], ["O", 0.2046, 0.5023, 0.5489], ["O", 0.789, 0.6689, 0.9476], ["O", 0.3278, 0.0435, 0.854], ["Sm", 0.011, 0.2592, 0.1138], ["O", 0.9029, 0.09, 0.1336], ["Al", 0.277, 0.6437, 0.5489], ["Sm", 0.5915, 0.6562, 0.421], ["O", 0.7375, 0.2414, 0.7744], ["Sm", 0.0005, 0.4927, 0.5736], ["O", 0.8293, 0.6149, 0.4668], ["O", 0.2419, 0.7388, 0.4276], ["O", 0.8685, 0.2646, 0.2705], ["Sm", 0.3757, 0.4594, 0.9702], ["Sm", 0.3554, 0.9189, 0.7037], ["O", 0.9747, 0.2919, 0.8949], ["O", 0.5907, 0.2121, 0.5309], ["Al", 0.1213, 0.1169, 0.623], ["O", 0.6353, 0.2781, 0.2864], ["Sm", 0.1098, 0.5677, 0.1268], ["O", 0.4946, 0.4426, 0.1311], ["O", 0.8014, 0.3668, 0.5043], ["O", 0.9295, 0.8694, 0.0597], ["O", 0.8852, 0.856, 0.3582], ["O", 0.429, 0.5916, 0.5392], ["Al", 0.0207, 0.9858, 0.115], ["Al", 0.9185, 0.7556, 0.9554], ["Sm", 0.1337, 0.6839, 0.8], ["Al", 0.1226, 0.3502, 0.8722], ["O", 0.1378, 0.2289, 0.2612], ["Al", 0.4896, 0.3097, 0.2149], ["Sm", 0.8847, 0.4926, 0.9073], ["O", 0.367, 0.3174, 0.5746], ["O", 0.1007, 0.0086, 0.7528], ["O", 0.5987, 0.4344, 0.6987], ["Sm", 0.8413, 0.7291, 0.6482], ["Al", 0.6636, 0.3124, 0.4405], ["O", 0.5947, 0.454, 0.4747], ["Sm", 0.4907, 0.6457, 0.7469], ["O", 0.1204, 0.9679, 0.2332], ["O", 0.9416, 0.4443, 0.1082]]}, "structure_after_r2scan": {"lattice_angstrom": [[11.482, -0.198, -0.035], [-0.198, 11.231, 0.099], [-0.035, 0.099, 11.08]], "sites_fractional": [["O", 0.8188, 0.9278, 0.6539], ["O", 0.6574, 0.6475, 0.617], ["O", 0.1265, 0.275, 0.5776], ["O", 0.1658, 0.3898, 0.0179], ["O", 0.6983, 0.0157, 0.2418], ["O", 0.5026, 0.5971, 0.9321], ["Sm", 0.6503, 0.6151, 0.0525], ["Sm", 0.424, 0.1282, 0.4715], ["Sm", 0.4058, 0.2029, 0.7496], ["O", 0.2512, 0.53, 0.266], ["Al", 0.7222, 0.4963, 0.5924], ["O", 0.9231, 0.1494, 0.6656], ["O", 0.6287, 0.8278, 0.0561], ["Sm", 0.9488, 0.1983, 0.4542], ["Sm", 0.269, 0.0982, 0.196], ["O", 0.2642, 0.6298, 0.9602], ["Al", 0.7511, 0.9506, 0.3824], ["Sm", 0.2189, 0.3672, 0.3825], ["O", 0.7035, 0.188, 0.0725], ["O", 0.4019, 0.8742, 0.0502], ["Al", 0.6468, 0.3614, 0.8323], ["Al", 0.2831, 0.7759, 0.0189], ["Al", 0.1816, 0.0101, 0.8931], ["O", 0.0165, 0.4028, 0.3902], ["O", 0.1281, 0.0609, 0.0292], ["O", 0.2228, 0.7469, 0.1618], ["Al", 0.5655, 0.1707, 0.004], ["O", 0.375, 0.4615, 0.7359], ["O", 0.5843, 0.0331, 0.9366], ["O", 0.5247, 0.2816, 0.8956], ["Al", 0.8829, 0.1998, 0.8081], ["O", 0.1023, 0.4718, 0.7638], ["O", 0.9812, 0.648, 0.2804], ["O", 0.4998, 0.0368, 0.6561], ["Sm", 0.7692, 0.9871, 0.0356], ["O", 0.7065, 0.451, 0.9433], ["Al", 0.9401, 0.9833, 0.7434], ["O", 0.2819, 0.0829, 0.6043], ["O", 0.6297, 0.8535, 0.4076], ["Al", 0.3006, 0.6799, 0.2809], ["O", 0.3034, 0.7228, 0.6733], ["O", 0.7719, 0.0866, 0.4569], ["O", 0.7315, 0.6355, 0.2521], ["Sm", 0.8569, 0.4576, 0.2939], ["Al", 0.8519, 0.7016, 0.3342], ["Al", 0.7306, 0.1737, 0.2281], ["Al", 0.5239, 0.8874, 0.9541], ["O", 0.9685, 0.8294, 0.8014], ["O", 0.0184, 0.6437, 0.9518], ["O", 0.4519, 0.7087, 0.2769], ["Sm", 0.5167, 0.8952, 0.2328], ["O", 0.062, 0.0321, 0.5059], ["Al", 0.4721, 0.438, 0.5904], ["Sm", 0.0794, 0.8537, 0.4128], ["O", 0.2078, 0.8534, 0.8984], ["O", 0.3844, 0.0005, 0.3238], ["O", 0.3729, 0.2595, 0.3143], ["O", 0.4587, 0.1752, 0.1155], ["O", 0.8648, 0.0524, 0.8655], ["O", 0.8434, 0.5153, 0.6979], ["O", 0.4976, 0.8292, 0.8133], ["O", 0.032, 0.6982, 0.5983], ["Sm", 0.6959, 0.083, 0.6529], ["Al", 0.2376, 0.3892, 0.6636], ["O", 0.2311, 0.2842, 0.7946], ["O", 0.2049, 0.5056, 0.5515], ["O", 0.7946, 0.6833, 0.9165], ["O", 0.324, 0.0585, 0.8588], ["Sm", 0.0032, 0.2556, 0.1183], ["O", 0.9165, 0.0757, 0.142], ["Al", 0.2889, 0.6396, 0.5404], ["Sm", 0.5904, 0.6538, 0.4112], ["O", 0.7428, 0.2522, 0.7866], ["Sm", 0.9995, 0.5005, 0.5662], ["O", 0.8235, 0.6053, 0.4673], ["O", 0.2467, 0.732, 0.4206], ["O", 0.8557, 0.2557, 0.2717], ["Sm", 0.3722, 0.4573, 0.9744], ["Sm", 0.353, 0.9189, 0.7161], ["O", 0.9774, 0.2918, 0.8932], ["O", 0.584, 0.2204, 0.5519], ["Al", 0.1342, 0.1171, 0.6205], ["O", 0.6221, 0.2651, 0.3003], ["Sm", 0.105, 0.573, 0.1267], ["O", 0.494, 0.4316, 0.1343], ["O", 0.7951, 0.3654, 0.5022], ["O", 0.9363, 0.8621, 0.0577], ["O", 0.8704, 0.8511, 0.377], ["O", 0.4314, 0.5847, 0.5321], ["Al", 0.0257, 0.9739, 0.1234], ["Al", 0.9251, 0.7639, 0.9408], ["Sm", 0.1365, 0.6865, 0.7893], ["Al", 0.1211, 0.3537, 0.8715], ["O", 0.1332, 0.2221, 0.2646], ["Al", 0.4877, 0.2981, 0.2145], ["Sm", 0.8875, 0.4913, 0.9017], ["O", 0.362, 0.323, 0.5635], ["O", 0.0965, 0.033, 0.7589], ["O", 0.5997, 0.4343, 0.6972], ["Sm", 0.8388, 0.7346, 0.6527], ["Al", 0.6578, 0.3102, 0.4512], ["O", 0.5947, 0.4506, 0.4735], ["Sm", 0.4957, 0.6454, 0.7421], ["O", 0.1164, 0.9544, 0.2468], ["O", 0.9353, 0.4476, 0.1087]]}, "run_times": ["r²SCAN and HSE06 on the channel's crystal in our DFT code (8 atoms): 279 s on 16 vCPUs (AMD EPYC).", "melt, quench and vibrations of the glass with PET-MAD, 6 runs (105 atoms): 2,243 to 2,611 s each on 4 vCPUs (AMD EPYC).", "r²SCAN relaxation of the glass in our DFT code, 6 runs (105 atoms): 200 to 678 s each on 16 vCPUs (AMD EPYC, Intel Xeon).", "levels of the glass in our DFT code, once with HSE06 and twice with dielectric-dependent PBE0, 6 runs (105 atoms): 163 to 250 s each on 16 vCPUs (AMD EPYC).", "melt and quench of the insulator on the channel with PET-MAD, 10 runs (250 atoms): 831 to 1,536 s each on 16 vCPUs (AMD EPYC, Intel Xeon).", "r²SCAN relaxation of the stack in our DFT code, 10 runs (250 atoms): 314 to 713 s each on 16 vCPUs (AMD EPYC, Intel Xeon)."]}